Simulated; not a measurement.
{"formula": "AgMnSnSe4", "space_group": "Imma", "property": "orbital make-up of the electronic states", "method": {"name": "r²SCAN, with Löwdin's projections of the states", "program": "our DFT code", "known_error": "In our tests on 61 crystals, our DFT code and VASP agreed within 0.05 eV on a centre and 1 point on a share nine times in ten, but another choice of orbitals often changes a share by 10 to 60% of itself, and typically moves a centre by 0.1 eV, or by 0.3 for an early metal's d and 0.7 for a metal's p."}, "notes": ["Our DFT code projects the states on free atoms' orbitals, made orthogonal by Löwdin's method, and our own script averages over energy, so counts and shares are approximate.", "A shell's centre is the mean energy of the middle 80% of its filled states, over all its element's atoms, and its marks are the means around their 10% and 90% points. Its count includes its share of the bonds, so a formally empty shell has one too.", "Energies are from the Fermi level, and states are counted down to −12 eV, or −17 for Sn 5s, Sn 5p and Se 4p. A shell may have gaps between its marks, so its centre is a mean and needn't be a level. Weight in a distant band can pull a mark far out, and the centre too.", "Densities of states are of both spins, and are converged to about 5%, except beside narrow peaks and in dips. Those at the Fermi level are averaged over about 0.1 eV, so beside a steep edge they take in its tail.", "The rest of the states lies in shells that aren't named, such as most elements' outer s, or in no orbital, as between the atoms. Most metals' empty p shells aren't projected on, so their neighbours' counts and shares take in part of that weight.", "These states are calculated without spin–orbit coupling, which would split Se 4p and Sn 5p.", "The remaining notes are on the crystal's structure and ground state.", "Without a U, r²SCAN can turn an insulating sulfide or selenide with moments into a metal, as r²SCAN did GaV₄S₈ in our tests, though most such metals had no gap in HSE06 either.", "r²SCAN can give a metal moments that are too large, or that the real one lacks, and can choose the wrong order."], "structure": {"cell": {"a": 7.796, "b": 8.001, "c": 10.918}, "sites": [["Ag", "4e", 0, 0.25, 0.6419], ["Mn", "4c", 0.25, 0.25, 0.25], ["Sn", "4a", 0, 0, 0], ["Se", "8h", 0, 0.0304, 0.2452], ["Se", "8i", 0.2399, 0.25, 0.0118]], "relaxed_in": "r²SCAN", "starting_structure": "a calculated one from the Alexandria database"}, "values": {"filled_shells": {"Ag 4d": {"electrons_per_atom": 9.8, "centre_eV": -3.87, "lower_mark_eV": -4.9, "upper_mark_eV": -2.0}, "Mn 3d": {"electrons_per_atom": 5.3, "centre_eV": -3.52, "lower_mark_eV": -4.7, "upper_mark_eV": -1.8}, "Sn 5s": {"electrons_per_atom": 1.3, "centre_eV": -8.15, "lower_mark_eV": -13.9, "upper_mark_eV": -5.2}, "Sn 5p": {"electrons_per_atom": 2.0, "centre_eV": null, "lower_mark_eV": null, "upper_mark_eV": -2.3}, "Se 4p": {"electrons_per_atom": 4.6, "centre_eV": -3.07, "lower_mark_eV": -5.6, "upper_mark_eV": -1.0}}, "states_at_the_fermi_level_per_eV_per_atom": 0.32, "mean_states_per_eV_per_atom_in_ranges_from_the_fermi_level": {"−1.5 to 0 eV": 0.48, "−0.3 to 0 eV": 0.23, "0 to 0.3 eV": 0.4, "0 to 1.5 eV": 0.28}, "shares_at_the_fermi_level_percent": {"Se 4p": 66, "Mn 3d": 21, "Ag 4d": 4, "Sn 5s": 3, "Sn 5p": 1, "the rest": 4}, "states_at_the_fermi_level_per_eV_per_atom_of_its_element": {"Ag 4d": 0.099, "Mn 3d": 0.47, "Sn 5s": 0.07, "Sn 5p": 0.026, "Se 4p": 0.37}}, "ground_state": {"method": "r²SCAN", "program": "our DFT code", "energy_above_hull_meV_per_atom": 10, "magnetic_order": "ferromagnetic"}, "notes_on_the_results": {"notes": ["Part of Sn 5p lies far down, among the s bands, which pull its lower mark down to −13.5 eV, and can pull its centre too, which comes out at −5.91 eV, so neither is given as a value.", "Within 1.5 eV of the Fermi level the density of states, per eV and atom and averaged over about 0.1 eV, is highest (0.75) at −1.20 eV. Within 1.5 eV of the Fermi level it is lowest (0.18) at −0.35 eV."]}, "run_times": {"this_property": ["Our DFT code, r²SCAN single point with density of states (14 atoms, 6×6×6 k-mesh, 11×11×11 k-mesh for the density of states, spin-polarised): 2.1 min on 16 vCPUs (AMD EPYC)."]}}